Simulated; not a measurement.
{"title": "The residual resistivity of amorphous Ru48Al12C40", "composition, at.%": {"Ru": 47.9, "Al": 12.1, "C": 40.0}, "series": ["The residual resistivity of amorphous Ru–Al–C with Ru:Al about 4:1", "The residual resistivity of amorphous Ru–Al–C with about 40 at.% C"], "method": "The Kubo–Greenwood formula, summed by our own script on the levels and velocities of plane-wave PAW DFT in VASP 6.6.1, in r²SCAN, PBEsol and LDA, all on structures that PBEsol relaxed at 520 eV on 2×2×2 k-points. Each method has one self-consistent run on each cell, on 8 other inequivalent k-points, at 400 eV, with a Gaussian smearing of 0.1 eV and the PBE PAW datasets C, Al and Ru. The runs have no spin, and no moments were tried. A periodic cell conducts perfectly by itself, so each one's conductivity, as a mean over directions, was summed with an added scattering rate η of 0.1 to 0.5 eV (a Lorentzian's half width), and fitted to 1/(ρ + aη) + cη. The result is the cells' mean ρ, and the extrapolation is our own. The atoms are at rest, so it leaves out phonons, as well as grain boundaries, surfaces, spin–orbit coupling and localisation beyond the cell.", "structures found by": "Three glasses of 140 atoms in a cube were quenched on the learned potential PET-MAD-XS, which has no spin, with every mass set to 40 u. Each random packing was held at 4200 K for 4 ps, cooled to 1260 K at a fixed volume, in 20 ps, and then further at zero pressure. The learned potential PET-MAD relaxed its atoms, and PBEsol then relaxed those and its volume. That is a far faster quench than any real one, and a deposited film may be less dense, differently ordered, partly crystalline or of several phases.", "our tests": "We haven't tested the size of the glass's cell, or the speed of its quench.", "lab check": "This method missed its lab check on glasses. r²SCAN (or PBEsol, for one with moments) was off by a factor of 1.5 on average, where our limit for passing is 1.35, against the measured resistivities of 14 amorphous alloys of transition metals with Si, Al or N. It was too low for 12 of them, and sevenfold too low for the richest in Si. It also put two of Ti with Si in the wrong order, among three pairs that differ only in composition. All were of two elements, only one had N, and none had Cu, Ru, Rh, Ir, B, C, O or two transition metals.", "results": {"r²SCAN": {"the residual resistivity, in µΩ·cm": 258, "the same from each cell alone, µΩ·cm": [224, 296, 255], "the same from η of 0.2 to 0.6 eV, µΩ·cm": 250, "states at the Fermi level, per eV and atom": 0.43}, "PBEsol": {"the residual resistivity, in µΩ·cm": 244, "the same from each cell alone, µΩ·cm": [213, 279, 239], "the same from η of 0.2 to 0.6 eV, µΩ·cm": 236, "states at the Fermi level, per eV and atom": 0.47}, "LDA": {"the residual resistivity, in µΩ·cm": 242, "the same from each cell alone, µΩ·cm": [212, 277, 237], "the same from η of 0.2 to 0.6 eV, µΩ·cm": 235, "states at the Fermi level, per eV and atom": 0.47}}, "the methods' range, as % of their mean": 6, "each element's rough share of the states at the Fermi level within the atoms' spheres, in r²SCAN, %": {"Ru": 93, "Al": 1, "C": 6}, "the relaxed cells, in PBEsol": {"density, g/cm³": 8.26, "shortest and typical distance from an atom of the first element to the nearest of the second, Å": {"Al–Al": [2.58, 2.94], "Al–C": [2.02, 2.22], "Al–Ru": [2.38, 2.49], "C–C": [1.39, 2.59], "C–Ru": [1.88, 1.99], "Ru–Ru": [2.45, 2.69]}}, "the first cell": {"vectors, Å": [[11.657, 0.0, 0.0], [0.0, 11.657, 0.0], [0.0, 0.0, 11.657]], "atoms, Å": [["C", 7.96, 3.54, 7.54], ["C", 3.6, 10.23, 11.11], ["C", 5.13, 7.77, 3.27], ["C", 6.94, 8.94, 5.3], ["C", 7.5, 9.48, 11.1], ["C", 6.08, 3.66, 4.28], ["C", 10.35, 1.11, 7.12], ["C", 8.37, 5.85, 3.89], ["C", 5.86, 1.7, 6.59], ["C", 6.37, 4.29, 3.07], ["C", 8.02, 6.35, 9.81], ["C", 0.24, 4.09, 3.88], ["C", 1.29, 6.57, 1.78], ["C", 1.62, 9.79, 6.01], ["C", 10.37, 7.54, 9.75], ["C", 9.47, 10.74, 2.73], ["C", 5.53, 3.92, 10.3], ["C", 5.35, 1.54, 9.8], ["C", 6.18, 10.6, 2.01], ["C", 11.37, 10.43, 0.25], ["C", 3.41, 4.56, 3.17], ["C", 10.73, 2.2, 10.28], ["C", 11.01, 11.63, 7.61], ["C", 0.12, 11.51, 4.63], ["C", 6.06, 5.85, 0.93], ["C", 4.48, 10.15, 8.51], ["C", 1.08, 10.11, 9.32], ["C", 3.87, 8.99, 7.81], ["C", 3.0, 9.27, 0.32], ["C", 4.13, 3.82, 10.14], ["C", 9.9, 8.89, 6.22], ["C", 0.75, 1.17, 4.76], ["C", 1.41, 2.52, 0.85], ["C", 3.14, 4.16, 6.58], ["C", 8.94, 3.45, 4.0], ["C", 2.59, 7.02, 9.69], ["C", 4.66, 1.65, 1.15], ["C", 8.02, 2.64, 0.71], ["C", 9.34, 2.33, 4.79], ["C", 9.58, 9.36, 2.73], ["C", 5.65, 6.12, 5.41], ["C", 0.88, 1.71, 3.4], ["C", 10.5, 11.53, 0.13], ["C", 5.85, 5.61, 6.7], ["C", 3.42, 6.42, 8.66], ["C", 9.02, 6.42, 7.2], ["C", 2.53, 7.27, 5.1], ["C", 8.16, 11.29, 5.03], ["C", 2.91, 10.57, 2.51], ["C", 0.93, 4.75, 9.33], ["C", 11.28, 4.07, 6.98], ["C", 3.15, 0.81, 7.64], ["C", 0.91, 7.07, 7.64], ["C", 9.68, 5.76, 1.46], ["C", 6.64, 8.52, 8.26], ["C", 8.85, 4.74, 4.62], ["Al", 11.37, 11.47, 2.38], ["Al", 10.09, 6.8, 5.06], ["Al", 0.21, 4.91, 11.59], ["Al", 6.94, 0.13, 0.13], ["Al", 2.98, 1.68, 4.22], ["Al", 3.07, 5.22, 1.17], ["Al", 11.26, 7.73, 0.74], ["Al", 7.79, 0.41, 8.71], ["Al", 9.18, 4.36, 9.78], ["Al", 6.15, 7.42, 10.04], ["Al", 1.86, 0.57, 11.16], ["Al", 9.84, 10.06, 8.35], ["Al", 6.59, 7.78, 1.69], ["Al", 5.61, 1.62, 4.42], ["Al", 0.14, 8.21, 3.22], ["Al", 1.18, 1.41, 8.07], ["Al", 3.95, 10.72, 4.92], ["Ru", 5.47, 9.64, 0.28], ["Ru", 6.79, 2.85, 9.09], ["Ru", 5.01, 5.83, 2.69], ["Ru", 11.11, 2.46, 5.75], ["Ru", 3.42, 2.12, 9.28], ["Ru", 4.59, 0.11, 2.5], ["Ru", 9.55, 3.92, 0.82], ["Ru", 0.31, 5.12, 5.45], ["Ru", 10.58, 7.66, 7.71], ["Ru", 11.32, 10.27, 6.12], ["Ru", 2.03, 0.14, 6.11], ["Ru", 10.56, 2.7, 8.38], ["Ru", 4.26, 4.61, 4.97], ["Ru", 3.82, 8.64, 9.87], ["Ru", 6.11, 2.54, 0.08], ["Ru", 6.97, 7.23, 4.27], ["Ru", 8.79, 1.98, 10.66], ["Ru", 1.53, 10.19, 3.92], ["Ru", 2.19, 6.1, 3.56], ["Ru", 2.74, 11.06, 9.17], ["Ru", 4.31, 4.65, 8.1], ["Ru", 7.96, 9.75, 1.49], ["Ru", 10.72, 2.72, 3.0], ["Ru", 6.41, 3.55, 6.28], ["Ru", 6.56, 11.65, 5.95], ["Ru", 7.32, 0.14, 3.27], ["Ru", 7.63, 2.69, 2.63], ["Ru", 3.22, 2.78, 0.22], ["Ru", 5.07, 7.19, 7.81], ["Ru", 11.32, 1.79, 0.48], ["Ru", 0.55, 6.68, 9.63], ["Ru", 11.35, 9.25, 10.3], ["Ru", 9.4, 7.41, 2.67], ["Ru", 2.63, 5.1, 10.43], ["Ru", 1.8, 8.93, 7.82], ["Ru", 8.43, 8.35, 9.66], ["Ru", 4.37, 7.73, 5.08], ["Ru", 3.9, 2.26, 6.46], ["Ru", 9.11, 0.67, 1.42], ["Ru", 7.69, 5.46, 1.99], ["Ru", 8.54, 1.8, 6.72], ["Ru", 4.69, 3.04, 2.6], ["Ru", 11.39, 0.24, 9.68], ["Ru", 1.21, 9.72, 1.25], ["Ru", 2.08, 7.43, 0.14], ["Ru", 0.8, 7.89, 5.61], ["Ru", 7.36, 5.48, 8.11], ["Ru", 11.46, 5.47, 2.43], ["Ru", 9.4, 4.64, 6.59], ["Ru", 1.48, 3.83, 7.67], ["Ru", 9.53, 6.38, 11.17], ["Ru", 1.98, 0.69, 2.01], ["Ru", 8.02, 8.09, 6.87], ["Ru", 6.9, 5.12, 10.97], ["Ru", 8.93, 10.9, 10.6], ["Ru", 6.34, 10.1, 9.46], ["Ru", 5.64, 9.51, 6.72], ["Ru", 2.53, 6.18, 6.78], ["Ru", 0.96, 2.96, 10.18], ["Ru", 9.79, 0.43, 4.42], ["Ru", 4.66, 6.94, 0.18], ["Ru", 1.71, 3.4, 2.65], ["Ru", 4.48, 0.43, 11.2], ["Ru", 5.13, 0.49, 8.16], ["Ru", 8.8, 9.42, 4.67], ["Ru", 5.85, 9.63, 3.75], ["Ru", 3.62, 8.66, 2.2]]}, "notes_on_the_results": {"doubts": ["Up to 25 of a cell's light atoms ended within 1.6 Å of another, and so are bonded to each other."]}, "run_times": ["melting and quenching, on the learned potential PET-MAD-XS, 3 runs (140 atoms): 920 to 1,017 s each on 4 vCPUs (Intel Xeon).", "relaxations with the learned potential PET-MAD, and not DFT, 3 runs (140 atoms): 29 to 36 s each on 4 vCPUs (AMD EPYC).", "PBEsol relaxation, in VASP, 7 runs (140 atoms): 618 to 4,889 s each on 32 vCPUs (AMD EPYC, Intel Xeon).", "r²SCAN single point with optical matrix elements, in VASP, 3 runs (140 atoms): 818 to 1,011 s each on 32 vCPUs (AMD EPYC).", "PBEsol single point with optical matrix elements, in VASP, 3 runs (140 atoms): 412 to 621 s each on 32 vCPUs (AMD EPYC, Intel Xeon).", "LDA single point with optical matrix elements, in VASP, 3 runs (140 atoms): 425 to 1,076 s each on 32 vCPUs (AMD EPYC)."]}